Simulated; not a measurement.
{"formula": "Ba6ZrS8", "space_group": "Fm-3m", "property": "Seebeck coefficient against doping and temperature", "of": {"carriers": "holes"}, "method": {"name": "Boltzmann equation at a constant relaxation time, on HSE06's bands with spin–orbit coupling, as our own script fitted them to its levels and r²SCAN's", "program": "The DFT code and BoltzTraP2 26.3.1", "known_error": "In our only tests with gaps over 1 eV in r²SCAN, on three oxides and TiCoSb, whose gaps reach 2.2 eV, it fell short of all 14 measured coefficients, typically by a third."}, "notes": ["BoltzTraP2 interpolated the bands from 36 k-points that symmetry leaves distinct, and misses further points near the edges by about 3 meV.", "Each mass is that of one parabolic band with as many holes and the same conductivity or Seebeck coefficient.", "While one sign of carrier conducts, the coefficient depends on how the relaxation time changes with energy, and not on its length. The second set of values has scattering in proportion to the density of states, which in doped crystals missed measurements by more, nearly always falling short, and sometimes had the wrong sign.", "Doping only moves the Fermi level in the static crystal's bands, which is crude at 10²¹ per cm³. Phonon drag and polarons are left out, and whether the crystal can be so doped or so heated isn't calculated.", "The remaining notes are on the crystal's structure and ground state.", "The gap in r²SCAN+rVV10 is typically 20 to 30% too narrow, by our tests."], "caution": "Some of these results are doubtful; see the notes after them.", "values": {"net_doping_per_cm3": [1e+18, 1e+19, 1e+20, 1e+21], "seebeck_coefficient_microvolt_per_K": {"300 K": [661, 464, 275, 109], "600 K": [753, 555, 358, 168], "900 K": [795, 596, 398, 203]}, "seebeck_coefficient_with_scattering_by_density_of_states_microvolt_per_K": {"300 K": [550, 354, 173, 47], "600 K": [672, 474, 279, 106], "900 K": [737, 538, 341, 156]}, "conductivity_over_relaxation_time_1e18_per_ohm_m_s": {"300 K": [0.021, 0.21, 2.1, 19], "600 K": [0.016, 0.16, 1.5, 14], "900 K": [0.012, 0.12, 1.1, 10]}, "fermi_level_below_the_valence_band_top_eV": {"300 K": [-0.12, -0.06, 0.0, 0.09], "600 K": [-0.32, -0.2, -0.08, 0.06], "900 K": [-0.55, -0.37, -0.19, 0.0]}, "conductivity_mass_in_electron_masses": {"300 K": [1.4, 1.4, 1.4, 1.5], "600 K": [1.8, 1.8, 1.8, 2.1], "900 K": [2.4, 2.4, 2.5, 2.7]}, "seebeck_mass_in_electron_masses": {"300 K": [3.7, 3.7, 3.9, 4.0], "600 K": [3.7, 3.7, 3.7, 3.6], "900 K": [3.4, 3.4, 3.4, 3.3]}, "highest_power_factor_over_relaxation_time_1e10_W_per_m_K2_s": {"300 K": 25, "600 K": 38, "900 K": 43}, "doping_at_that_power_factor_per_cm3": {"300 K": 6e+20, "600 K": 9e+20, "900 K": 1e+21}, "seebeck_coefficient_at_that_power_factor_microvolt_per_K": {"300 K": 148, "600 K": 180, "900 K": 203}, "gap_of_these_bands_eV": 3.12}, "structure": {"cell": {"a": 12.519}, "sites": [["Ba", "24d", 0, 0.25, 0.25], ["Zr", "4a", 0, 0, 0], ["S", "8c", 0.25, 0.25, 0.25], ["S", "24e", 0.2103, 0, 0]], "relaxed_in": "r²SCAN+rVV10", "starting_structure": "a calculated one, made by putting other elements into a structure from the Materials Project or the Crystallography Open Database and relaxing it with the learned potential PET-OMat"}, "ground_state": {"method": "r²SCAN+rVV10", "program": "dft", "energy_above_hull_meV_per_atom": 46, "magnetic_order": "none"}, "notes_on_the_results": {"notes": ["The bands are r²SCAN's, corrected by a fit to HSE06's own levels at 33 k-points. Near the edges the fit misses a point that is left out of it by about 2 meV, on average.", "The bands have a gap of 3.12 eV, against a gap of 2.56 eV in r²SCAN with spin–orbit coupling.", "Within 0.3 eV of their top, the valence bands have maxima at Γ (one valley, shared by 2 bands), at W (6 valleys, 0.04 eV lower), at X (3 valleys, 0.09 eV lower), at Γ (one valley, 0.11 eV lower) and further off at other points. Valleys with a barrier of under 15 meV between them count as one.", "The highest power factor is sought among the dopings of 10¹⁷ to 10²¹ per cm³ that give the coefficient the carriers' own sign, and leave the Fermi level within 0.5 eV of the gap. At 900 K it is still rising at one of those limits."]}, "run_times": {"this_property": ["r²SCAN single point, 2 runs (15 atoms): 5 s (3×3×3 k-mesh) and 10 s (5×5×5 k-mesh) on 4 vCPUs.", "r²SCAN single point with band energies, 2 runs (15 atoms, 3×3×3 k-mesh): 6 s (bands at 5 k-points) and 14 s (bands at 22 k-points) on 4 vCPUs.", "r²SCAN+SOC single point with band energies, 4 runs (15 atoms, 3×3×3 k-mesh): from 10 s (bands at 3 k-points) to 48 s (bands at 53 k-points) on 16 vCPUs (Intel Xeon), summing to 92 s.", "Gaussian-process model of a hybrid's correction to the bands, 3 runs: 1 s each on 4 vCPUs (Intel Xeon), summing to 3 s.", "HSE06+SOC single point with band energies, 2 runs (15 atoms, 2×2×2 k-mesh, light settings): 2.0 min (bands at 18 k-points) and 3.4 min (bands at 12 k-points) on 16 vCPUs.", "BoltzTraP2, band interpolation and Boltzmann transport (15 atoms, 19 bands, 36 irreducible k-points): 4 s on 4 vCPUs (Intel Xeon).", "BoltzTraP2, band interpolation and search for valleys (15 atoms, 19 bands, 36 irreducible k-points): 2 s on 4 vCPUs (Intel Xeon).", "Together these used 1.9 vCPU-hours."]}}